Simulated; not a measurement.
{"material": "amorphous Si₂₅Te₅₀Se₂₅", "nominal_atomic_percent": {"Se": 25.0, "Si": 25.0, "Te": 50.0}, "how_its_cells_were_made": "A learned potential (a NEP) cooled 6 melts of about 100 atoms (starting temperature 1200 K) at 0.7 K/ps, under 0.3 GPa, and another, PET-MAD, annealed them. VASP, in r²SCAN+rVV10 without spin, then relaxed each glass's atoms and volume at 0 K. The melts were cooled under a load, which was chosen to bring six trial glasses near their measured densities. So fast a quench leaves more disorder than a real glass has, and the composition may really crystallise or unmix.", "cell": "Number 5 of 6. One cell's values scatter about the glass's.", "atoms_in_the_cell": {"Se": 25, "Si": 25, "Te": 50}, "structure": {"method": "A learned potential's quench, last relaxed in r²SCAN+rVV10 by our DFT code.", "cubic_cell_side_angstrom": 15.196, "positions_angstrom": {"Se": [[13.04, 0.55, 5.45], [12.6, 4.6, 7.15], [7.17, 12.72, 11.68], [7.11, 8.81, 6.11], [9.8, 14.46, 6.51], [4.2, 8.41, 1.45], [12.26, 4.38, 11.02], [12.56, 2.35, 1.35], [7.75, 9.55, 9.52], [3.76, 4.07, 6.15], [0.76, 6.08, 7.34], [7.3, 0.43, 9.58], [7.74, 8.99, 2.4], [10.5, 13.75, 10.11], [10.25, 2.34, 8.63], [6.34, 6.71, 11.26], [6.68, 6.44, 15.18], [10.29, 10.52, 7.29], [11.92, 12.28, 4.3], [0.55, 2.41, 7.44], [6.77, 3.84, 8.51], [0.28, 6.24, 11.2], [12.56, 5.55, 2.96], [0.42, 3.26, 4.01], [3.94, 4.15, 10.94]], "Si": [[13.74, 11.55, 3.13], [0.93, 7.3, 9.26], [1.93, 2.76, 5.64], [14.68, 4.35, 8.05], [10.83, 0.48, 4.87], [13.42, 13.48, 5.57], [11.22, 4.42, 8.97], [1.51, 3.89, 2.06], [7.87, 13.68, 5.52], [8.55, 14.46, 11.11], [6.17, 4.52, 10.63], [3.98, 5.09, 4.11], [8.24, 2.51, 9.66], [12.53, 4.58, 0.93], [4.06, 6.42, 11.31], [10.46, 2.28, 2.28], [6.17, 7.39, 2.02], [4.96, 7.84, 14.58], [14.46, 4.33, 10.4], [13.43, 11.61, 0.78], [8.99, 11.75, 12.7], [8.01, 10.44, 7.44], [10.02, 9.94, 9.5], [10.6, 11.63, 11.0], [6.84, 10.09, 4.24]], "Te": [[0.73, 2.67, 0.0], [13.09, 8.02, 14.61], [5.68, 9.72, 13.08], [5.2, 14.04, 2.53], [3.76, 12.12, 0.31], [0.24, 14.22, 8.6], [0.98, 6.34, 1.68], [11.95, 8.07, 2.15], [2.7, 0.38, 5.32], [10.58, 5.14, 14.65], [13.26, 12.63, 7.92], [3.23, 11.46, 10.12], [6.45, 15.0, 0.21], [9.02, 0.58, 13.21], [2.24, 6.9, 4.13], [14.86, 9.37, 8.61], [4.32, 1.16, 14.38], [15.09, 9.82, 15.08], [4.66, 0.53, 7.22], [9.53, 6.25, 8.98], [2.57, 12.18, 7.51], [6.34, 5.96, 4.08], [2.91, 6.91, 13.5], [14.51, 5.05, 14.54], [6.62, 0.41, 4.49], [0.06, 10.87, 10.87], [14.02, 9.04, 3.65], [10.18, 2.91, 4.69], [2.94, 0.7, 9.52], [8.79, 3.74, 1.03], [8.47, 11.94, 3.81], [3.39, 7.88, 9.38], [0.54, 13.79, 13.19], [3.96, 3.5, 2.17], [10.31, 14.95, 2.49], [2.34, 14.36, 0.1], [11.08, 10.8, 0.85], [8.41, 9.49, 13.62], [2.94, 9.83, 6.09], [11.28, 7.96, 10.39], [13.69, 0.7, 10.12], [3.75, 13.98, 11.31], [0.36, 12.83, 4.34], [4.43, 10.94, 4.07], [8.02, 3.45, 11.99], [9.88, 13.34, 14.46], [12.65, 10.72, 12.15], [6.66, 12.56, 7.43], [13.65, 13.95, 15.0], [0.23, 2.28, 11.53]]}}, "density": {"method": "The volume that VASP's r²SCAN+rVV10 gave after the learned potential's quench.", "known_error": "It was about 4% under the measured density in 32 chalcogenide glasses and films.", "g_per_cm3": 4.29}, "thermal_conductivity": {"method": "Calculated by the harmonic theory of Allen and Feldman, in r²SCAN+rVV10 without spin, by our plane-wave PAW DFT code. That relaxed the cell's atoms again at its volume, to 0.003 eV/Å, and found its force constants by perturbation theory, at 300 eV and Γ. They were interpolated to 4×4×4 wavevectors, with the long-ranged forces of the Born charges. A mode's diffusivity sums its couplings to the others by the heat flux, and we gave that sum's delta function a Gaussian's standard deviation of 0.36 meV, which is four spacings of the lower half of the modes. The modes have Bose–Einstein statistics, and the structure is frozen at every temperature. Anharmonicity, the long free paths of sound waves, any electrons' heat and a film's interfaces are left out.", "known_error": "It usually reads low, and it failed its check on changes. For about 35 chalcogenide glasses and films at room temperature, it gave a median of about 0.75 of the measured value, and 0.6 to 1.15 for eight in ten. Most bulk selenides read about 0.7, as did Ge₂Sb₂Te₅, the best-measured film, while one laboratory's films and two Te-rich glasses mostly read high. It followed the changes among bulk Ge–Ga–Se glasses, but among like tellurides it did worse than assuming none. Other temperatures are unchecked, and many such glasses soften or crystallise below 600 K.", "cautions": ["Some of these results are doubtful; see the notes after them."], "at_300_k_w_per_m_k": 0.119, "along_x_y_and_z_at_300_k_w_per_m_k": [0.116, 0.136, 0.105], "by_temperature_w_per_m_k": {"100 K": 0.107, "150 K": 0.113, "200 K": 0.116, "250 K": 0.118, "300 K": 0.119, "400 K": 0.12, "500 K": 0.121, "600 K": 0.121}, "notes_on_the_results": {"cautions": ["In this cell, some interpolated modes away from Γ are imaginary, and are left out."]}}, "dielectric_response": {"method": "Perturbation theory in r²SCAN+rVV10 by our DFT code, on one shifted k-point, with the ions' part from the harmonic modes at Γ. One soft mode can dominate that part in a cell.", "known_error": "These weren't checked against measurements, and defect levels in a quenched cell's gap can inflate them. In 99 chalcogenide cells the electronic constant was a median 6% above that of a method in VASP, and the static one 9%. In this cell, the program warned that the k-points may be too few for this response.", "electronic_dielectric_constant": 8.32, "static_dielectric_constant": 13.1, "mean_born_charges_e": {"Se": -1.43, "Si": 2.07, "Te": -0.32}}, "run_times": ["r²SCAN+rVV10 relaxation, perturbation theory with a field and Allen–Feldman sums in our DFT code (100 atoms): 2,415 s on 16 vCPUs (AMD EPYC)."]}